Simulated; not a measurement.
{"formula": "BaMg2As2", "space_group": "P-3m1", "property": "infrared spectrum", "method": {"name": "r²SCAN+rVV10, from the harmonic vibrations at Γ and the Born charges, with the response to a field in r²SCAN", "program": "dft", "known_error": "In our tests of r²SCAN on 200 measured infrared and Raman lines of 41 crystals, half of the frequencies were within 1.6% and nine in ten within 7%, soft ones worst, but no intensity was compared with a measurement."}, "notes": ["By symmetry, the optical modes are 2A1g + 2Eg, seen in Raman spectra alone; and 2A2u + 2Eu, seen in infrared spectra alone.", "The lines are at their harmonic, transverse frequencies. Stability away from Γ wasn't calculated. Intensities are areas, averaged over directions and for a mole of the formula as it's written. A relative one has the largest as 100, and is null where symmetry forbids the line. Brackets give the direction of the field that is absorbed. Only the main shares of the kinetic energy are given. A line with no motion named may still stretch bonds.", "The remaining notes are on the crystal's structure and ground state.", "The gap in r²SCAN+rVV10 is typically 20 to 30% too narrow, by our tests."], "structure": {"cell": {"a": 4.47, "c": 7.723}, "sites": [["Ba", "1a", 0, 0, 0], ["Mg", "2d", "1/3", "2/3", 0.3772], ["As", "2d", "1/3", "2/3", 0.7265]], "relaxed_in": "r²SCAN+rVV10", "starting_structure": "a calculated one from the Materials Project"}, "values": {"infrared_active_lines": 4, "strongest_line_cm-1": 238, "its_intensity_km_per_mol": 919, "total_intensity_km_per_mol": 1588, "highest_polar_longitudinal_frequency_cm-1": 305, "lines": [{"frequency_cm-1": 94, "symmetry": "Eu (⊥ c)", "relative_intensity": 13, "raman_active": false, "kinetic_energy": "Ba 59%, As 30%"}, {"frequency_cm-1": 105, "symmetry": "Eg", "relative_intensity": null, "raman_active": true, "kinetic_energy": "As 86%"}, {"frequency_cm-1": 125, "symmetry": "A2u (∥ c)", "relative_intensity": 27, "raman_active": false, "kinetic_energy": "Ba 56%, As 44%"}, {"frequency_cm-1": 171, "symmetry": "A1g", "relative_intensity": null, "raman_active": true, "kinetic_energy": "As 99%"}, {"frequency_cm-1": 238, "symmetry": "Eu (⊥ c)", "relative_intensity": 100, "raman_active": false, "kinetic_energy": "Mg 74%, As 26%", "motion": "stretches Mg–As"}, {"frequency_cm-1": 253, "symmetry": "A1g", "relative_intensity": null, "raman_active": true, "kinetic_energy": "Mg 99%", "motion": "stretches Mg–As"}, {"frequency_cm-1": 258, "symmetry": "Eg", "relative_intensity": null, "raman_active": true, "kinetic_energy": "Mg 86%", "motion": "stretches Mg–As"}, {"frequency_cm-1": 276, "symmetry": "A2u (∥ c)", "relative_intensity": 32, "raman_active": false, "kinetic_energy": "Mg 85%", "motion": "stretches Mg–As"}]}, "ground_state": {"method": "r²SCAN+rVV10", "program": "dft", "energy_above_hull_meV_per_atom": 0, "magnetic_order": "none"}, "notes_on_the_results": {"notes": ["The Born charges, as means over directions and each element's atoms, are 2.66 for Ba, 1.71 for Mg and −3.05 for As."]}, "run_times": {"this_property": ["r²SCAN+rVV10 finite-difference Γ-point phonons with their ground state (5 atoms, 144 k-points): 57 s on 16 vCPUs (AMD EPYC).", "r²SCAN DFPT permittivity and Born charges with their ground state (5 atoms, 144 k-points, 600-point k-mesh for the field's response in a reduced basis): 1.9 min on 4 vCPUs (AMD EPYC).", "Together these used 23 vCPU-minutes."]}}